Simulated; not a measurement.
{"formula": "Gd2GeWO8", "space_group": "I-4", "property": "Bader charges", "method": {"name": "r²SCAN, with Bader's analysis of the density", "program": "our DFT code", "known_error": "In our tests on over 100 crystals, our DFT code's and VASP's mean charges of an element differed by 0.01 e in the median, and by about 0.3 e at most, in perchlorates, where our DFT code's match a calculation with all the electrons."}, "notes": ["Sites are numbered by element in the order of the structure's list, and are given only where an element's atoms differ by 0.05 e or more.", "A Bader charge is not an oxidation state: in a salt it's usually smaller, and in an alloy it also counts how the atoms share the space.", "Our own script averages the atoms' charges, and gives any maximum of the density on a bond between two like atoms of a non-metal or metalloid to those atoms.", "The values leave out spin–orbit coupling.", "The remaining notes are on the crystal's structure and ground state.", "In a wide-gap oxide of Ti, V, Nb, Ta, Mo or W, the gap in r²SCAN is typically 0 to 15% below the measured edge of absorption, by our tests.", "r²SCAN can choose the wrong magnetic order, or give one to a crystal that really has none."], "values": {"mean_charges_e": {"Gd": 2.25, "Ge": 2.45, "W": 3.05, "O": -1.25}, "charges_of_unlike_sites_e": {"O1": -1.16, "O2": -1.34}, "mean_basin_volumes_Å3": {"Gd": 13.7, "Ge": 7.3, "W": 9.7, "O": 13.0}}, "structure": {"cell": {"a": 5.15, "c": 11.174}, "sites": [["Gd", "2a", 0, 0, 0], ["Gd", "2c", 0, 0.5, 0.25], ["Ge", "2b", 0, 0, 0.5], ["W", "2d", 0, 0.5, 0.75], ["O", "8g", 0.1538, 0.2436, 0.8321], ["O", "8g", 0.1658, 0.762, 0.4133]], "relaxed_in": "r²SCAN", "starting_structure": "a calculated one, made by putting other elements into a structure from the Materials Project or the Crystallography Open Database and relaxing it with the learned potential PET-OMat"}, "ground_state": {"method": "r²SCAN", "program": "our DFT code", "energy_above_hull_meV_per_atom": 0, "magnetic_order": "ferrimagnetic"}, "notes_on_the_results": {"notes": ["The remaining notes are on the crystal's structure and ground state.", "Its opposed Gd moments are equal, as in an antiferromagnet, and it counts as ferrimagnetic only because no symmetry relates their sites."]}, "run_times": {"this_property": ["Our DFT code, r²SCAN single point with Bader charges (12 atoms, 256 k-points, spin-polarised): 2.0 min on 4 vCPUs (Intel Xeon)."]}}